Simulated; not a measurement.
{"formula": "AsSe", "space_group": "Pmma", "property": "band gap", "method": {"name": "HSE06, without phonons or spin–orbit coupling", "program": "dft", "known_error": "In our tests HSE06 closed several narrow gaps, of up to 0.3 eV, and an optical one of 0.75 eV. A zero can also be false where the real crystal has a lower symmetry."}, "notes": ["The calculation keeps the crystal's symmetry, so it could miss a gap that needs orbitals or charges to order, or atoms to pair."], "values": {"band_gap_eV": 0.0}, "measured": ["Measured on As50Se50 (amorphous): optical gap 1.55 eV (298 K, glass; edge at 15% transmission, 0.178 cm thick (absorption about 8 cm-1), optical transmission).", "Measured on As50Se50 (amorphous): optical gap 1.55 eV (298 K, photon energy where absorption coefficient is about 8 cm-1, optical transmission).", "Measured on AsSe (amorphous): optical gap 2.0 eV (approximate)."], "structure": {"cell": {"a": 5.4, "b": 3.489, "c": 6.247}, "sites": [["As", "2e", 0.25, 0, 0.0135], ["Se", "2f", 0.25, 0.5, 0.2799]], "relaxed_in": "r²SCAN+rVV10", "starting_structure": "a calculated one from the Alexandria database"}, "ground_state": {"method": "r²SCAN+rVV10", "program": "dft", "energy_above_hull_meV_per_atom": 105, "band_gap_eV": 0.0, "magnetic_order": "none"}, "notes_on_the_results": {"notes": ["The valence and conduction bands overlap, by at least 0.54 eV.", "The remaining notes are on the crystal's structure and ground state.", "Another structure of this formula, a measured one (COD 9013605) in space group P2_1/c, made of separate As₄Se₄ molecules, lies 100 meV per atom below the crystal."]}, "run_times": {"this_property": ["HSE06 single point with band energies (4 atoms, 160 k-points, bands at 11 k-points): 15 s on 16 vCPUs (AMD EPYC)."]}}